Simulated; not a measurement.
{"formula": "Cu2FeGeSe4", "space_group": "I-42m", "property": "relaxed structure and formation energy", "method": {"name": "r²SCAN", "program": "dft", "known_error": "On compounds other than oxides and halides in our tests, it missed measured formation enthalpies by 0.06 eV per atom and volumes by 1.6% on average. Its competing phases and elements may have used any of our builds. Put on one zero, their energies agreed within 0.13 meV per atom in nine of ten, but about one magnetic run in fifty ended in another state."}, "notes": ["A learned potential took the relaxation's first steps, and DFT finished it. No distortion of lower symmetry was looked for, except any that an order of spins or orbitals brings, so the crystal may be unstable against one.", "The hull is built from a list of measured and predicted phases of these elements, in the same method. Most of those were relaxed by a learned potential and then loosely by DFT, which in a few left the potential's cell as it was.", "In our tests the cohesive energies of 22 transition metals missed by 0.4 eV per atom on average, and a compound carries its elements' errors in proportion.", "Our list of phases has no other structure of this formula, so none was compared.", "Its gap is called direct or indirect in the zone of the magnetic cell, which is twice as large as the crystal's primitive cell and folds its bands.", "r²SCAN can choose the wrong magnetic order, or give one to a crystal that really has none."], "caution": "Some of these results are doubtful; see the notes after them.", "structure": {"cell": {"a": 5.611, "c": 11.005}, "sites": [["Cu", "4d", 0, 0.5, 0.25], ["Fe", "2a", 0, 0, 0], ["Ge", "2b", 0, 0, 0.5], ["Se", "8i", 0.2519, 0.2519, 0.128]], "relaxed_in": "r²SCAN", "before_relaxation": {"source": "a calculated one from the Materials Project", "space_group": "I-42m", "cell": {"a": 5.644, "c": 11.155}, "sites": [["Cu", "4d", 0, 0.5, 0.25], ["Fe", "2a", 0, 0, 0], ["Ge", "2b", 0, 0, 0.5], ["Se", "8i", 0.2454, 0.2454, 0.1283]]}}, "values": {"formation_energy_eV_per_atom": -0.327, "energy_above_hull_meV_per_atom": 13, "cohesive_energy_eV_per_atom": 3.63, "band_gap_eV": 0.54, "gap_is_direct": false, "least_direct_gap_eV": 0.73, "density_g_per_cm3": 5.48, "volume_Å3_per_atom": 21.65, "magnetic_order": "antiferromagnetic", "kind_of_order_is_decided_in_this_method": true, "net_moment_μB_per_formula_unit": 0.0, "dimensions_of_bonding": 3, "is_polar": false, "nearest_neighbours_Å": {"Cu–Se": 2.4, "Ge–Se": 2.42, "Fe–Se": 2.45}, "neighbours": {"Cu": "4 Se at 2.40 Å [CuSe₄ tetrahedron]", "Fe": "4 Se at 2.45 Å [FeSe₄ tetrahedron]", "Ge": "4 Se at 2.42 Å [GeSe₄ tetrahedron]", "Se": "2 Cu at 2.40 Å, 1 Ge at 2.42 Å and 1 Fe at 2.45 Å"}, "shortest_distances_of_other_pairs_Å": {"Cu–Fe": 3.93, "Cu–Ge": 3.93, "Cu–Cu": 3.97, "Fe–Ge": 3.97}, "lowest_mixture_of_other_formulas": [{"formula": "Cu5Ge2Se7", "space_group": "C2", "share_of_atoms": 0.525, "formation_energy_eV_per_atom": -0.311, "structure_is_by_analogy": true}, {"formula": "CuFe2Se3", "space_group": "C2/m", "share_of_atoms": 0.375, "formation_energy_eV_per_atom": -0.407, "structure_is_from": "our own calculations"}, {"formula": "GeSe2", "space_group": "P2_1/c", "share_of_atoms": 0.075, "formation_energy_eV_per_atom": -0.317, "structure_is_from": "the Materials Project"}, {"formula": "Ge", "share_of_atoms": 0.025}], "energy_above_that_mixture_meV_per_atom": 13}, "measured": ["The measured magnetic order is antiferromagnetic, down to 2 K, by magnetic susceptibility, on a polycrystal (Quintero et al., Physica Status Solidi B, 1998).", "The measured Néel temperature is 20 K, by magnetic susceptibility, on a polycrystal (Quintero et al., Physica Status Solidi B, 1998).", "A real order can be non-collinear, or repeat over a longer distance than any of the few arrangements that are calculated.", "Measured: density 5.47 g/cm³ (tetragonal, calculated from X-ray cell)."], "notes_on_the_results": {"notes": ["Through its 4 Se, Cu shares corners with 4 Cu (Cu–Se–Cu 112°), 4 Fe and 4 Ge. Through its 4 Se, Fe shares corners with 8 Cu and 4 Ge. Through its 4 Se, Ge shares corners with 8 Cu and 4 Fe.", "The formation energy is relative to fcc Cu, ferromagnetic bcc Fe, diamond Ge and trigonal Se.", "The relaxed crystal is itself among the listed phases, one from the Materials Project, and the Materials Project or the COD lists a sample in its space group.", "Without a U, the gap in r²SCAN of a compound with moments on an open d shell can be several times too narrow."]}, "run_times": {"relaxation_and_ground_state": ["r²SCAN single point, 6 runs: from 11 s (8 atoms, 245 k-points, light settings) to 54 s (16 atoms, 128 k-points, spin-polarised, light settings) on 4 vCPUs, summing to 3.0 min.", "r²SCAN single point, 4 runs (16 atoms, spin-polarised): from 26 s (128 k-points, light settings) to 63 s (300 k-points) on 16 vCPUs (AMD EPYC), summing to 2.9 min.", "r²SCAN relaxation (8 atoms, 245 k-points, spin-polarised, 5 steps): 17 s on 16 vCPUs (AMD EPYC).", "r²SCAN single point with band energies, 2 runs (16 atoms, 300 k-points, spin-polarised): 48 s (bands at 58 k-points) and 98 s (bands at 142 k-points) on 16 vCPUs (AMD EPYC).", "Together these used 1.7 vCPU-hours."]}}